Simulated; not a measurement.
{"formula": "V3Ga", "space_group": "Pm-3n", "property": "cell", "units": {"volume": "Å³ per atom", "a": "Å"}, "notes": ["A calculated cell leaves out zero-point and thermal expansion, unless its method names them.", "The starting structure is a calculated one from the Materials Project, with 8 atoms in the primitive cell.", "Each ground state has the lowest of a few collinear magnetic orders, which needn't be the real crystal's.", "A method without structure_from relaxed the crystal itself. Its time sums all of its runs on this crystal, with any search of magnetic orders. A method with structure_from starts from that ground state, whose runs its time leaves out, and so does one with relaxed_again_from, which then relaxes the crystal by its own method. Runs on elements and free atoms, which many crystals share, are mostly left out too. Machines differ, so like runs' times can differ severalfold. K-points are counted before symmetry."], "calculated": {"the local density approximation": [{"method": "LDA", "program": "our DFT code", "values": {"volume": 12.75, "a": 4.672}, "magnetic_order": "none", "vCPU_hours": 0.12, "longest_run": "Our DFT code, LDA single point (16 atoms, 250 k-points, spin-polarised, light settings): 15 s on 4 vCPUs (AMD EPYC)"}], "GGAs": [{"method": "AM05", "program": "VASP 6.6.1", "values": {"volume": 13.13, "a": 4.719}, "magnetic_order": "none"}, {"method": "BLYP", "program": "our DFT code", "values": {"volume": 14.16, "a": 4.838}, "magnetic_order": "ferromagnetic, undecided", "vCPU_hours": 0.14, "longest_run": "Our DFT code, BLYP single point (16 atoms, 250 k-points, spin-polarised, light settings): 21 s on 4 vCPUs (AMD EPYC)"}, {"method": "PBE", "program": "our DFT code", "values": {"volume": 13.69, "a": 4.784}, "magnetic_order": "ferromagnetic, undecided", "vCPU_hours": 0.25, "longest_run": "Our DFT code, PBE single point (8 atoms, 500 k-points, spin-polarised, light settings): 34 s on 4 vCPUs (AMD EPYC)"}, {"method": "PBEsol", "program": "our DFT code", "values": {"volume": 13.16, "a": 4.722}, "magnetic_order": "ferromagnetic, undecided", "vCPU_hours": 0.16, "longest_run": "Our DFT code, PBEsol single point (16 atoms, 250 k-points, spin-polarised, light settings): 21 s on 4 vCPUs (AMD EPYC)"}, {"method": "revPBE", "program": "our DFT code", "values": {"volume": 13.94, "a": 4.814}, "magnetic_order": "ferromagnetic, undecided", "vCPU_hours": 0.22, "longest_run": "Our DFT code, revPBE single point (8 atoms, 250 k-points, spin-polarised, light settings): 25 s on 4 vCPUs (AMD EPYC)"}, {"method": "RPBE", "program": "our DFT code", "values": {"volume": 14.04, "a": 4.825}, "magnetic_order": "ferromagnetic, undecided", "vCPU_hours": 0.19, "longest_run": "Our DFT code, RPBE single point (16 atoms, 250 k-points, spin-polarised, light settings): 38 s on 4 vCPUs (AMD EPYC)"}], "GGAs with dispersion forces": [{"method": "BEEF-vdW", "program": "VASP 6.6.1", "values": {"volume": 13.75, "a": 4.791}, "magnetic_order": "ferromagnetic, undecided"}, {"method": "optB86b-vdW", "program": "VASP 6.6.1", "values": {"volume": 13.37, "a": 4.747}, "magnetic_order": "none"}, {"method": "optB88-vdW", "program": "VASP 6.6.1", "values": {"volume": 13.55, "a": 4.768}, "magnetic_order": "none"}, {"method": "PBE+D3", "program": "our DFT code", "values": {"volume": 13.11, "a": 4.716}, "magnetic_order": "ferromagnetic, undecided", "vCPU_hours": 0.15, "longest_run": "Our DFT code, PBE+D3 single point (16 atoms, 250 k-points, spin-polarised, light settings): 17 s on 4 vCPUs (AMD EPYC)"}, {"method": "rev-vdW-DF2", "program": "VASP 6.6.1", "values": {"volume": 13.41, "a": 4.751}, "magnetic_order": "none"}, {"method": "revPBE+D3", "program": "our DFT code", "values": {"volume": 12.84, "a": 4.683}, "magnetic_order": "ferromagnetic, undecided", "vCPU_hours": 0.17, "longest_run": "Our DFT code, revPBE+D3 single point (8 atoms, 500 k-points, spin-polarised, light settings): 21 s on 4 vCPUs (AMD EPYC)"}, {"method": "rVV10", "program": "VASP 6.6.1", "values": {"volume": 13.81, "a": 4.799}, "magnetic_order": "none"}, {"method": "vdW-DF-cx", "program": "VASP 6.6.1", "values": {"volume": 13.22, "a": 4.729}, "magnetic_order": "none"}, {"method": "vdW-DF2", "program": "VASP 6.6.1", "values": {"volume": 14.4, "a": 4.866}, "magnetic_order": "none"}, {"method": "vdW-DF3-opt2", "program": "VASP 6.6.1", "values": {"volume": 13.36, "a": 4.745}, "magnetic_order": "none"}], "meta-GGAs": [{"method": "LAK", "program": "VASP 6.6.1", "values": {"volume": 14.75, "a": 4.905}, "magnetic_order": "antiferromagnetic"}, {"method": "MS2", "program": "VASP 6.6.1", "notes": ["In our tests on magnetic metals, MS2's runs in VASP on one structure settled in states up to 0.17 eV per atom apart."], "values": {"volume": 13.58, "a": 4.772}, "magnetic_order": "antiferromagnetic"}, {"method": "OFR2", "program": "VASP 6.6.1", "values": {"volume": 13.35, "a": 4.744}, "magnetic_order": "ferromagnetic"}, {"method": "r²SCAN", "program": "our DFT code", "values": {"volume": 13.96, "a": 4.815}, "magnetic_order": "antiferromagnetic", "vCPU_hours": 2.7, "longest_run": "Our DFT code, r²SCAN relaxation (16 atoms, 180 k-points, spin-polarised, 6 steps): 3.6 min on 16 vCPUs (AMD EPYC)"}, {"method": "r²SCAN", "program": "VASP 6.6.1", "values": {"volume": 13.96, "a": 4.816}, "magnetic_order": "antiferromagnetic"}, {"method": "r²SCAN+D3", "program": "our DFT code", "values": {"volume": 13.63, "a": 4.778}, "magnetic_order": "antiferromagnetic", "vCPU_hours": 1.0, "longest_run": "Our DFT code, r²SCAN+D3 single point (8 atoms, 500 k-points, spin-polarised, light settings): 1.9 min on 4 vCPUs (AMD EPYC)"}, {"method": "r²SCAN+D4", "program": "our DFT code", "values": {"volume": 13.83, "a": 4.8}, "magnetic_order": "antiferromagnetic", "vCPU_hours": 1.6, "longest_run": "Our DFT code, r²SCAN+D4 single point (8 atoms, 500 k-points, spin-polarised, light settings): 3.6 min on 4 vCPUs (AMD EPYC)"}, {"method": "r²SCAN+rVV10", "program": "our DFT code", "values": {"volume": 13.81, "a": 4.798}, "magnetic_order": "antiferromagnetic", "vCPU_hours": 1.2, "longest_run": "Our DFT code, r²SCAN+rVV10 single point (8 atoms, 500 k-points, spin-polarised, light settings): 58 s on 16 vCPUs (AMD EPYC)"}, {"method": "SCAN", "program": "VASP 6.6.1", "values": {"volume": 13.81, "a": 4.798}, "magnetic_order": "antiferromagnetic"}], "hybrid functionals": [{"method": "B3LYP", "program": "our DFT code", "values": {"volume": 14.89, "a": 4.921}, "magnetic_order": "antiferromagnetic", "vCPU_hours": 11, "longest_run": "Our DFT code, B3LYP single point (8 atoms, 108 k-points, spin-polarised): 10 min on 16 vCPUs (AMD EPYC)"}, {"method": "HSE06", "program": "our DFT code", "values": {"volume": 14.66, "a": 4.895}, "magnetic_order": "antiferromagnetic", "vCPU_hours": 7.7, "longest_run": "Our DFT code, HSE06 relaxation (8 atoms, 108 k-points, spin-polarised, 5 steps): 7.2 min on 16 vCPUs (AMD EPYC)"}, {"method": "HSE06+D3", "program": "our DFT code", "values": {"volume": 13.65, "a": 4.78}, "magnetic_order": "antiferromagnetic", "vCPU_hours": 5.1, "longest_run": "Our DFT code, HSE06+D3 relaxation (8 atoms, 108 k-points, spin-polarised, 5 steps): 6.1 min on 16 vCPUs (AMD EPYC)"}, {"method": "HSEsol", "program": "our DFT code", "values": {"volume": 14.04, "a": 4.825}, "magnetic_order": "antiferromagnetic", "vCPU_hours": 8.8, "longest_run": "Our DFT code, HSEsol single point (8 atoms, 108 k-points, spin-polarised): 8.6 min on 16 vCPUs (Intel Xeon)"}, {"method": "PBE0", "program": "our DFT code", "values": {"volume": 14.67, "a": 4.896}, "magnetic_order": "antiferromagnetic", "vCPU_hours": 9.2, "longest_run": "Our DFT code, PBE0 relaxation (8 atoms, 108 k-points, spin-polarised, 5 steps): 8.2 min on 16 vCPUs (AMD EPYC)"}, {"method": "r²SCAN0", "program": "our DFT code", "values": {"volume": 14.91, "a": 4.922}, "magnetic_order": "antiferromagnetic", "vCPU_hours": 7.9, "longest_run": "Our DFT code, r²SCAN0 relaxation (8 atoms, 108 k-points, spin-polarised, 5 steps): 7.4 min on 16 vCPUs (AMD EPYC)"}, {"method": "r²SCANh", "program": "our DFT code", "values": {"volume": 14.37, "a": 4.863}, "magnetic_order": "antiferromagnetic", "vCPU_hours": 5.8, "longest_run": "Our DFT code, r²SCANh relaxation (8 atoms, 108 k-points, spin-polarised, 5 steps): 4.2 min on 16 vCPUs (AMD EPYC)"}]}, "without_a_value": [{"methods": ["PBE+U in our DFT code"], "why": "Our set-up doesn't run it: PBE+U's Hubbard U and elements' energies were fitted to oxides, and don't hold in an alloy."}, {"methods": ["revTPSS in VASP"], "why": "It gave no result. The electrons settled in another state when the bands were calculated."}]}